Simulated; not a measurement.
{"formula": "Ti2Pd6Pt", "space_group": "C2/m", "property": "relaxed structure and formation energy", "method": {"name": "r²SCAN", "program": "dft", "known_error": "On alloys and other crystals with few anions or none in our tests, it missed measured formation enthalpies by 0.05 eV per atom and volumes by 1.5% on average. Its competing phases and elements may have used any of our builds. Put on one zero, their energies agreed within 0.13 meV per atom in nine of ten, but about one magnetic run in fifty ended in another state."}, "notes": ["A learned potential took the relaxation's first steps, and DFT finished it. No distortion of lower symmetry was looked for, except any that an order of spins or orbitals brings, so the crystal may be unstable against one.", "The values with spin–orbit coupling rest on a further run, with no atom moved. All the others leave it out.", "The hull is built from a list of measured and predicted phases of these elements, in the same method. Most of those were relaxed by a learned potential and then loosely by DFT, which in a few left the potential's cell as it was.", "In our tests the cohesive energies of 22 transition metals missed by 0.4 eV per atom on average, and a compound carries its elements' errors in proportion.", "The states at the Fermi level are averaged over about 0.1 eV.", "A label such as Pd1 counts that element's sites, in the structure's order.", "The formation energy is relative to ω-Ti (lower in r²SCAN than its usual form), fcc Pd (ferromagnetic in r²SCAN, unlike the real metal; the moments lower that metal by about 10 meV per Pd atom) and fcc Pt.", "Our list of phases has no other structure of this formula, so none was compared."], "structure": {"cell": {"a": 8.838, "b": 3.91, "c": 8.243, "beta": 109.62}, "sites": [["Ti", "4i", 0.3348, 0, 0.7781], ["Pd", "4i", 0.0016, 0, 0.6682], ["Pd", "4i", 0.3323, 0, 0.4452], ["Pd", "4i", 0.3336, 0, 0.1085], ["Pt", "2a", 0, 0, 0]], "relaxed_in": "r²SCAN", "before_relaxation": {"source": "a calculated one from the Alexandria database", "space_group": "C2/m", "cell": {"a": 8.892, "b": 3.949, "c": 8.306, "beta": 109.31}, "sites": [["Ti", "4i", 0.3348, 0, 0.7779], ["Pd", "4i", 0.0015, 0, 0.6686], ["Pd", "4i", 0.3324, 0, 0.4453], ["Pd", "4i", 0.3336, 0, 0.1081], ["Pt", "2a", 0, 0, 0]]}}, "values": {"formation_energy_eV_per_atom": -0.593, "energy_above_hull_meV_per_atom": 63, "cohesive_energy_eV_per_atom": 5.0, "band_gap_eV": 0.0, "states_at_fermi_level_per_eV_per_atom": 0.73, "unenhanced_sommerfeld_coefficient_mJ_per_K2_per_mol_of_atoms": 1.72, "density_g_per_cm3": 11.5, "volume_Å3_per_atom": 14.91, "magnetic_order": "none", "formation_energy_with_spin_orbit_eV_per_atom": -0.586, "band_gap_with_spin_orbit_eV": 0.0, "states_at_fermi_level_with_spin_orbit_per_eV_per_atom": 0.75, "dimensions_of_bonding": 3, "is_polar": false, "nearest_neighbours_Å": {"Pd–Pd": 2.73, "Ti–Pd": 2.73, "Pd–Pt": 2.74, "Ti–Pt": 2.74}, "neighbours": {"Ti": "10 Pd at 2.73 to 2.80 Å and 2 Pt at 2.74 Å [cuboctahedron]", "Pd1": "1 Pt at 2.74 Å, 8 Pd at 2.74 to 2.79 Å and 3 Ti at 2.78 Å [cuboctahedron]", "Pd2": "3 Ti (1 at 2.74 and 2 at 2.75 Å) and 9 Pd (4 at 2.76, 2 at 2.78 and 3 at 2.79 Å) [cuboctahedron]", "Pd3": "5 Pd (2 at 2.73, 2 at 2.74 and 1 at 2.78 Å), 4 Ti (1 at 2.73, 1 at 2.76 and 2 at 2.80 Å) and 3 Pt (2 at 2.77 and 1 at 2.78 Å) [cuboctahedron]", "Pt": "4 Ti at 2.74 Å and 8 Pd (2 at 2.74, 4 at 2.77 and 2 at 2.78 Å) [cuboctahedron]"}, "shortest_distances_of_other_pairs_Å": {"Ti–Ti": 3.84, "Pt–Pt": 3.91}, "lowest_mixture_of_other_formulas": [{"formula": "Ti4Pd9Pt3", "space_group": "Pm", "share_of_atoms": 0.593, "formation_energy_eV_per_atom": -0.748, "structure_is_from": "our own calculations"}, {"formula": "TiPd5", "space_group": "Cmmm", "share_of_atoms": 0.333, "formation_energy_eV_per_atom": -0.491, "structure_is_by_analogy": true}, {"formula": "TiPd3", "space_group": "P6_3/mmc", "share_of_atoms": 0.074, "formation_energy_eV_per_atom": -0.658, "structure_is_from": "the Materials Project"}], "energy_above_that_mixture_meV_per_atom": 63}, "notes_on_the_results": {"notes": ["No lower state came from starting with parallel or opposed spins."]}, "run_times": {"relaxation_and_ground_state": ["The learned potential PET-MAD, first guess at the structure, which DFT may not use (9 atoms): 15 s on 4 vCPUs (AMD EPYC).", "r²SCAN single point, 8 runs (9 atoms): from 13 s (240 k-points, light settings) to 32 s (240 k-points, spin-polarised, light settings) on 4 vCPUs (AMD EPYC), summing to 2.7 min.", "r²SCAN single point, 5 runs: from 11 s (9 atoms, 675 k-points) to 22 s (18 atoms, 160 k-points, spin-polarised, light settings) on 16 vCPUs (AMD EPYC), summing to 95 s.", "r²SCAN relaxation (9 atoms, 288 k-points, 5 steps): 11 s on 16 vCPUs (AMD EPYC).", "r²SCAN single point with band energies (9 atoms, 320 k-points, bands at 482 k-points): 23 s on 16 vCPUs (AMD EPYC).", "r²SCAN single point with density of states (9 atoms, 144 k-points, 1,152-point k-mesh for the density of states): 12 s on 16 vCPUs (AMD EPYC).", "r²SCAN+SOC single point with density of states (9 atoms, 144 k-points, 1,152-point k-mesh for the density of states): 45 s on 16 vCPUs (AMD EPYC).", "Together these used 61 vCPU-minutes."]}}